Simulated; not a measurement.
{"title": "SOCl₂ breaking its S–Cl bond, on bare monoclinic HfO₂(001)", "sort": "an etchant's dissociation", "process": "chemical etching, by neutral molecules or atoms in a vacuum, with no ions, light or solvent", "equation": "the surface + SOCl₂(g) → Cl (on 2 Hf) + SOCl (on 2 Hf and 1 O), with the surface's Hf85–O92 parted", "notation": "A star marks an atom that is bound to the rest of the solid, a dot a dangling bond, and (g) one molecule or atom in the gas.", "surface": "bare monoclinic HfO₂(001).", "molecules": ["SOCl₂, thionyl chloride"], "series": [{"series": "A molecule breaks one of its bonds on a bare surface (the surface: bare monoclinic HfO₂(001))", "what_changes": "the etchant", "here": "SOCl₂"}, {"series": "A molecule breaks one of its bonds on a bare surface (the etchant: SOCl₂)", "what_changes": "the surface and its site", "here": "bare monoclinic HfO₂(001)"}], "method": {"slab": "The slab was cut from the bulk crystal, with 4 trilayers, of which the lowest is held. Its back is bare and relaxed. For this record DFT relaxed all but the 24 held atoms of the slab's 96 (Hf₃₂O₆₄), in a periodic cell of 10.18 by 10.37 Å at 90° (1.06 nm²) that is 27.5 Å high.", "dft": "Plane-wave PAW DFT, with a cutoff of 540 eV (around which the plane waves fade out), the Γ point alone, Gaussian smearing of 0.01 eV and a dipole correction. Each gas is one molecule in a box, at the same cutoff. Structures were converged on r²SCAN+rVV10's own forces, to 0.03 eV/Å unless a doubt says otherwise, by our optimiser, in which a learned potential only chooses the next point. Each energy is then a single point with a search for lower electronic states, magnetic ones included. The values in HSE06-D3(BJ), rev-vdW-DF2, RPBE and ωB97M-V are such single points on r²SCAN+rVV10's structures, and not those methods' own minima or saddles. RPBE has no dispersion term, so can put a state that dispersion binds, as it does a large adsorbed molecule, far too high.", "search": "Paths were searched with the potential PET-MAD (PET-MAD-S 1.6, learned from r²SCAN without spin), with D3(BJ) added. From 9 choices of reacting atoms it relaxed 112 poses with the bonds half made, tried to climb from 22 of them to saddles, and drove the bonds from 10 other starts, and found 8 paths, repeats included. One of the lowest paths was then tried in DFT. A lower path, or another reaction altogether, may exist. Any barrier between the gas and the path's start wasn't searched for in DFT. Beside those counts, a second search from 40 new starts, with another learned potential, offered DFT one further path. The lowest product was sought from poses of the whole gas, and then by 651 relaxations in another learned potential, with the fragments set down at random sites or as in like cases' products. DFT relaxed 4 of the forms that those searches gave, and 1 more, built by rule from this or like cases' products. The times that are listed leave out those searches' runs on the potentials.", "zero_point_terms": "They are harmonic, from the vibrations of 11 atoms at and around the reacting bonds, with all the others held."}, "known_errors": ["This sort of step hasn't been checked against measurements. Where 17 saddles from the same search were set against experiments, mostly for small molecules on silicon and metals, r²SCAN+rVV10's energy from the gas was off by 0.38 eV on average (70% of their mean size), and too low in 16.", "In a random 44 steps with a whole barrier, a harder search from another seed moved that by a mean 0.04 eV (3%), and lowered no highest saddle by over 0.05 eV, but in two it found only a barrier 0.3 or 0.5 eV (5 or 48%) higher. Of eight with a partial or stray path, it lowered one by 1.05 eV (75% of those barriers' mean). Of 11 with no barrier, it gave a saddle in one. ", "Energies are electronic ones, extrapolated to no smearing, with no zero-point, thermal or entropy terms and no spin–orbit coupling. They hold for this slab and coverage, and the slab's size wasn't varied for this case."], "reacting_bonds": {"mechanism_searched": "One S–Cl bond parts. The halves were drawn towards open atoms of the surface, but are free to end anywhere, or to part further.", "site_and_mechanism": "with Cl drawn to Hf and S to O", "bonds_to_break": ["Cl99–S97"], "pairs_that_the_search_drew_together": ["Hf85–Cl99", "O92–S97"]}, "outcome": "No barrier was found along this path. DFT followed it downhill to the reacted state. It starts 0.32 eV below the reactants apart, with the gas's nearest atom 3.4 Å from one of the surface's. The gas can also stay whole, as the adsorbed complex, and the barrier from that is unknown. The lowest product found with no other bond of the gas parted and the slab much as it was is another form of Cl (on 2 Hf) + SOCl (on 2 Hf and 1 O). DFT also met a lower product, in which the slab has rebuilt, with its atoms moving by up to 1.9 Å, for a reaction energy of -4.25 eV in r²SCAN+rVV10.", "values": [{"quantity": "barrier from the path's start to its end", "definition": "No saddle was found, in r²SCAN+rVV10. The other methods didn't test that.", "eV": {"r²SCAN+rVV10": 0.0}}, {"quantity": "adsorption energy", "definition": "The energy of the adsorbed complex less that of the reactants apart. It's negative where the gas binds, before it reacts. Only places near the reacting sites were searched.", "eV": {"r²SCAN+rVV10": -1.48, "HSE06-D3(BJ)": -1.5, "rev-vdW-DF2": -1.21, "RPBE": -0.05, "ωB97M-V": -1.46}, "agreement": "The slab's 4 methods with dispersion agree on the sign, and span 0.29 eV, or 20% of r²SCAN+rVV10's value. RPBE, without dispersion, has the same sign as r²SCAN+rVV10.", "zero_point_term_to_add_eV": {"r²SCAN+rVV10": 0.04}}, {"quantity": "reaction energy", "definition": "The energy of the path's end less that of the reactants apart. It's negative where the step releases energy. The product is the minimum in which this path ends, and may not be the lowest.", "eV": {"r²SCAN+rVV10": -3.38, "HSE06-D3(BJ)": -3.48, "rev-vdW-DF2": -2.72, "RPBE": -1.28, "ωB97M-V": -3.5}, "agreement": "The slab's 4 methods with dispersion agree on the sign, and span 0.78 eV, or 23% of r²SCAN+rVV10's value. RPBE, without dispersion, has the same sign as r²SCAN+rVV10.", "zero_point_term_to_add_eV": {"r²SCAN+rVV10": 0.07}}, {"quantity": "reaction energy to the lowest product found", "definition": "The energy of the same bond's splitting, to the lowest product found, which DFT relaxed from a start that was built by rule from this or a like case's product. No path to that product was calculated. This case's series take this value. In it S97 is bonded to O98, O93 and Cl100; Cl99 is bonded to Hf85 and Hf82. The lowest product also has O68–Hf85 and Hf87–O92 formed, and O69–Hf85 and Hf85–O93 parted, which its energy includes.", "eV": {"r²SCAN+rVV10": -3.9, "HSE06-D3(BJ)": -4.01, "rev-vdW-DF2": -3.22, "RPBE": -1.73, "ωB97M-V": -4.17}, "agreement": "The slab's 4 methods with dispersion agree on the sign, and span 0.95 eV, or 24% of r²SCAN+rVV10's value. RPBE, without dispersion, has the same sign as r²SCAN+rVV10."}], "states": {"about": "All of these are r²SCAN+rVV10's, unless a key names another method. An atom's number is its place in the cell, and a bonded neighbour is any atom within about 1.3 times the sum of the covalent radii, which at a saddle can be a mere contact. Energies count from the surface before the step, with any arriving gas far away. A slab's gap and edges are those of the whole thin slab at its k-points, surface states and underside included, so they aren't the material's own. Where a molecule has no bound empty level, its LUMO is a state of its box. The dipole is the whole cell's, and is positive where its positive end is on top.", "in_order": [{"state": "the surface before the step", "is": "a minimum", "bonded_neighbours_Å": {"Hf85": "O77 1.95, O93 1.98, O74 2.06, O92 2.08, O69 2.26", "O92": "Hf84 1.99, Hf85 2.08"}, "bader_charges_e": {"Hf85": 2.65, "O92": -1.32}, "gap_eV": {"r²SCAN+rVV10": 4.24, "HSE06-D3(BJ)": 5.33}, "band_edges_from_the_vacuum_eV": {"r²SCAN+rVV10": {"highest_filled": -7.39, "lowest_empty": -3.15}, "HSE06-D3(BJ)": {"highest_filled": -8.09, "lowest_empty": -2.75}}, "dipole_e_Å": 0.0}, {"state": "the arriving gas", "is": "a molecule of SOCl₂", "lengths_Å": {"Cl99–S97": 2.09}, "bonded_neighbours_Å": {"S97": "O98 1.44, Cl99 2.09, Cl100 2.09", "Cl99": "S97 2.09"}, "bader_charges_e": {"S97": 1.76, "Cl99": -0.27}, "homo_lumo_gap_eV": {"r²SCAN+rVV10": 4.43, "HSE06-D3(BJ)": 5.38}}, {"state": "the adsorbed complex", "is": "a minimum off the path, the lowest that was found with the gas whole, which may lie at another site", "energy_eV": -1.48, "lengths_Å": {"Cl99–S97": 2.13, "O98–Hf85": 2.28, "O98–Hf82": 2.32}, "bonded_neighbours_Å": {"Hf82": "O80 2.02, O94 2.03, O74 2.12, O90 2.16, O66 2.22, O98 2.32, O70 2.42", "Hf85": "O77 1.99, O93 2.05, O74 2.07, O92 2.07, O98 2.28, O69 2.28", "S97": "O98 1.54, Cl100 2.07, Cl99 2.13", "O98": "S97 1.54, Hf85 2.28, Hf82 2.32", "Cl99": "S97 2.13"}, "bader_charges_e": {"Hf82": 2.72, "Hf85": 2.71, "S97": 1.65, "O98": -1.35, "Cl99": -0.3, "sum over the atoms from the gas": -0.22}, "gap_eV": {"r²SCAN+rVV10": 3.75, "HSE06-D3(BJ)": 4.83}, "dipole_e_Å": -0.01, "other_bonds_since_the_reactants": "Hf82–O98 and Hf85–O98 formed"}, {"state": "the path's start", "is": "no minimum, but the point from which DFT's free relaxation began, as the potential's search placed it", "energy_eV": -0.32, "lengths_Å": {"Cl99–S97": 2.11, "Hf85–Cl99": 3.76, "O92–S97": 3.64}}, {"state": "the path's end", "is": "a minimum", "energy_eV": -3.38, "lengths_Å": {"Cl99–S97": 3.62, "Hf85–Cl99": 2.49, "O92–S97": 1.52}, "bonded_neighbours_Å": {"Hf85": "O93 1.92, O77 1.99, O74 2.14, O69 2.17, Cl99 2.49, Cl100 2.90", "O92": "S97 1.52, Hf84 2.15", "S97": "O98 1.47, O92 1.52, Cl100 2.26", "Cl99": "Hf85 2.49, Hf82 2.70"}, "bader_charges_e": {"Hf85": 2.62, "O92": -1.38, "S97": 2.3, "Cl99": -0.68, "sum over the atoms from the gas": -0.06}, "gap_eV": {"r²SCAN+rVV10": 2.75, "HSE06-D3(BJ)": 3.83}, "dipole_e_Å": -0.02, "other_bonds_since_the_reactants": "Hf82–Cl99, Hf85–Cl100 and Hf87–O98 formed, and Hf85–O92 parted"}]}, "structures": {"about": "Positions in Å of the reacting groups and the atoms that hold them, with the vacuum along +z. The minima and saddles are r²SCAN+rVV10's. The slab is periodic in its plane, so two bonded atoms may be printed a cell apart.", "the path's start": "O69 2.86 1.23 13.36; O74 3.15 -1.28 13.97; O77 5.22 1.53 14.29; Hf82 1.59 -2.38 14.85; Hf84 6.67 -2.38 14.85; Hf85 3.97 0.26 15.08; Hf87 9.06 0.25 15.06; O92 5.49 -1.02 15.71; O93 2.72 1.53 15.95; S97 5.82 -0.76 19.33; O98 7.13 -0.17 19.18; Cl99 4.39 0.69 18.80; Cl100 5.39 -0.82 21.37", "the path's end": "O69 2.75 1.29 13.40; O74 3.19 -1.20 13.93; O77 5.16 1.48 14.34; Hf82 1.68 -2.34 14.91; Hf84 6.96 -2.71 14.64; Hf85 3.67 0.46 15.18; Hf87 9.03 0.26 15.10; O92 6.06 -1.31 16.00; O93 2.59 1.83 15.99; S97 6.65 -0.85 17.33; O98 8.07 -0.55 17.07; Cl99 3.07 -1.22 16.93; Cl100 5.43 1.06 17.41"}, "run_times": ["search for the step's paths with the learned potential PET-MAD and D3(BJ) (100 atoms): 3,259 s on 16 vCPUs (AMD EPYC).", "starts for a second search with the learned potential PET-MAD and D3(BJ) (100 atoms): 468 s on 8 vCPUs (AMD EPYC).", "searches for saddles and their ends with a learned potential, and not DFT (100 atoms): 182 s on one shared H100.", "single points on a second search's paths with the learned potential PET-MAD and D3(BJ) (100 atoms): 156 s on 4 vCPUs (AMD EPYC).", "r²SCAN+rVV10 relaxation, with the learned potential PET-MAD choosing the steps, 8 runs (96 to 100 atoms): 36 to 532 s each on 16 vCPUs (AMD EPYC, AMD EPYC 9755, Intel Xeon, Intel Xeon Platinum 8488C).", "r²SCAN+rVV10 single point, with a search for lower electronic states, 10 runs (96 to 100 atoms): 84 to 190 s each on 16 vCPUs (AMD EPYC, AMD EPYC 9755, Intel Xeon, Intel Xeon 6975P-C).", "r²SCAN+rVV10 relaxation of a molecule in the DFT code, with the learned potential PET-MAD choosing the steps (4 atoms): 26 s on 8 vCPUs (AMD EPYC).", "r²SCAN+rVV10 single point of a molecule in the DFT code, with a search for lower electronic states (4 atoms): 29 s on 8 vCPUs (AMD EPYC).", "r²SCAN+rVV10 search for saddles and their ends in the DFT code, with the learned potential PET-MAD choosing the steps (100 atoms): 236 s on 16 vCPUs (AMD EPYC).", "rev-vdW-DF2 single point, with a search for lower electronic states, 2 runs (96 to 100 atoms): 46 to 93 s each on 16 vCPUs (AMD EPYC, AMD EPYC 9755).", "RPBE single point, with a search for lower electronic states, 2 runs (96 to 100 atoms): 42 to 69 s each on 16 vCPUs (AMD EPYC 9755, Intel Xeon).", "HSE06-D3(BJ) single point, with a search for lower electronic states (100 atoms): 18 s on one H100.", "ωB97M-V single point, with a search for lower electronic states (100 atoms): 40 s on one H100.", "rev-vdW-DF2 single point of a molecule in the DFT code, with a search for lower electronic states (4 atoms): 25 s on 8 vCPUs (AMD EPYC).", "RPBE single point of a molecule in the DFT code, with a search for lower electronic states (4 atoms): 14 s on 8 vCPUs (AMD EPYC).", "HSE06-D3(BJ) single point of a molecule in the DFT code, with a search for lower electronic states (4 atoms): 24 s on 8 vCPUs (AMD EPYC).", "ωB97M-V single point of a molecule in the DFT code, with a search for lower electronic states (4 atoms): 51 s on 8 vCPUs (AMD EPYC).", "HSE06-D3(BJ) single point, with a search for lower electronic states (96 atoms): 21 s on one H200.", "ωB97M-V single point, with a search for lower electronic states (96 atoms): 33 s on one H200.", "rev-vdW-DF2 single points on 2 structures in the DFT code, with a search for lower electronic states (100 atoms): 101 s on 16 vCPUs (AMD EPYC).", "RPBE single points on 2 structures in the DFT code, with a search for lower electronic states (100 atoms): 159 s on 16 vCPUs (Intel Xeon).", "HSE06-D3(BJ) single points on 2 structures in the DFT code, with a search for lower electronic states (100 atoms): 31 s on one H200.", "ωB97M-V single points on 2 structures in the DFT code, with a search for lower electronic states (100 atoms): 70 s on one H200.", "r²SCAN+rVV10 force constants by finite differences in the DFT code, 3 runs (96 to 100 atoms): 385 to 835 s each on 16 vCPUs (AMD EPYC, Intel Xeon).", "r²SCAN+rVV10 force constants by finite differences in the DFT code (4 atoms): 85 s on 8 vCPUs (AMD EPYC)."]}